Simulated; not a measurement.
{"formula": "MgCo3Si7", "space_group": "R-3c", "property": "relaxed structure and formation energy", "method": {"name": "r²SCAN", "program": "dft", "known_error": "On alloys and other crystals with few anions or none in our tests, it missed measured formation enthalpies by 0.05 eV per atom and volumes by 1.5% on average. Its competing phases and elements may have used any of our builds. Put on one zero, their energies agreed within 0.13 meV per atom in nine of ten, but about one magnetic run in fifty ended in another state."}, "notes": ["A learned potential took the relaxation's first steps, and DFT finished it. No distortion of lower symmetry was looked for, except any that an order of spins or orbitals brings, so the crystal may be unstable against one.", "The hull is built from a list of measured and predicted phases of these elements, in the same method. Most of those were relaxed by a learned potential and then loosely by DFT, which in a few left the potential's cell as it was.", "In our tests the cohesive energies of 22 transition metals missed by 0.4 eV per atom on average, and a compound carries its elements' errors in proportion.", "The states at the Fermi level are averaged over about 0.1 eV.", "A label such as Si1 counts that element's sites, in the structure's order.", "The formation energy is relative to hcp Mg, ferromagnetic fcc Co (lower in r²SCAN than its usual form) and diamond Si.", "Our list of phases has no other structure of this formula, so none was compared.", "r²SCAN puts the magnetic metals Cr, Fe and Co too low in energy beside many of their compounds, so one that has been made can seem unstable, most of all where that element is among its competing phases. In our tests, the formation energies of CoSb, Co₂P, Zr₂Co, HfCo₂, FeGe, FeSi and Cr₃Si lay about 0.1 to 0.2 eV per atom above measured ones, but those of Pt's alloys with Cr or Fe (CrPt₃, FePt, FePt₃ and Fe₃Pt) lay about as far below."], "values": {"formation_energy_eV_per_atom": -0.245, "energy_above_hull_meV_per_atom": 112, "cohesive_energy_eV_per_atom": 4.66, "band_gap_eV": 0.0, "states_at_fermi_level_per_eV_per_atom": 0.27, "unenhanced_sommerfeld_coefficient_mJ_per_K2_per_mol_of_atoms": 0.64, "density_g_per_cm3": 4.72, "volume_Å3_per_atom": 12.71, "magnetic_order": "none", "dimensions_of_bonding": 3, "is_polar": false, "nearest_neighbours_Å": {"Co–Si": 2.3, "Mg–Co": 2.89}, "neighbours": {"Mg": "6 Co at 2.89 Å and 12 Si (6 at 2.96 and 6 at 2.97 Å)", "Co": "7 Si (4 at 2.30, 1 at 2.31 and 2 at 2.38 Å) and 2 Mg at 2.89 Å", "Si1": "3 Co at 2.31 Å and 6 Si at 2.59 Å", "Si2": "3 Co (2 at 2.30 and 1 at 2.38 Å), 5 Si (3 at 2.53 and 2 at 2.59 Å) and 2 Mg at 2.96 and 2.97 Å"}, "shortest_distances_of_other_pairs_Å": {"Co–Co": 3.91}, "lowest_mixture_of_other_formulas": [{"formula": "CoSi2", "space_group": "Fm-3m", "share_of_atoms": 0.818, "formation_energy_eV_per_atom": -0.401, "structure_is_from": "the Materials Project"}, {"formula": "Mg2Si", "space_group": "Fm-3m", "share_of_atoms": 0.136, "formation_energy_eV_per_atom": -0.204, "structure_is_from": "the Materials Project"}, {"formula": "Si", "share_of_atoms": 0.045}], "energy_above_that_mixture_meV_per_atom": 112}, "structure": {"cell": {"a": 7.161, "c": 18.89}, "sites": [["Mg", "6b", 0, 0, 0], ["Co", "18e", 0.3228, 0, 0.25], ["Si", "6a", 0, 0, 0.25], ["Si", "36f", 0.0136, 0.2108, 0.1368]], "relaxed_in": "r²SCAN", "before_relaxation": {"source": "a guess, made by putting other elements into another crystal's structure, and relaxing or resizing it with learned potentials", "space_group": "R-3c", "cell": {"a": 7.147, "c": 18.858}, "sites": [["Mg", "6b", 0, 0, 0], ["Co", "18e", 0.3229, 0, 0.25], ["Si", "6a", 0, 0, 0.25], ["Si", "36f", 0.014, 0.2113, 0.1369]]}}, "notes_on_the_results": {"notes": ["The relaxed crystal is itself among the listed phases, one built by analogy with a form of MgIr₃Si₇.", "No lower state came from starting with parallel spins."]}, "run_times": {"relaxation_and_ground_state": ["The learned potential PET-OMat, first guess at the structure, which DFT may not use (22 atoms): 15 s on 4 vCPUs (AMD EPYC).", "r²SCAN single point, 2 runs (22 atoms): 15 s (5×5×5 k-mesh, light settings) and 28 s (50 k-points, spin-polarised) on 4 vCPUs (Intel Xeon).", "r²SCAN single point, 3 runs (22 atoms): from 8 s (5×5×5 k-mesh, spin-polarised, light settings) to 15 s (7×7×7 k-mesh) on 16 vCPUs (Intel Xeon), summing to 32 s.", "r²SCAN relaxation (22 atoms, 162 k-points, 5 steps): 9 s on 16 vCPUs (AMD EPYC).", "r²SCAN single point with band energies (22 atoms, 196 k-points, bands at 101 k-points): 13 s on 16 vCPUs (AMD EPYC).", "Together these used 18 vCPU-minutes."]}}